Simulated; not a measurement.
{"formula": "ZrNbSb", "space_group": "Pnma", "property": "orbital make-up of the electronic states", "method": {"name": "r²SCAN, with Löwdin's projections of the states", "program": "our DFT code", "known_error": "In our tests on 61 crystals, our DFT code and VASP agreed within 0.05 eV on a centre and 1 point on a share nine times in ten, but another choice of orbitals often changes a share by 10 to 60% of itself, and typically moves a centre by 0.1 eV, or by 0.3 for an early metal's d and 0.7 for a metal's p."}, "notes": ["Our DFT code projects the states on free atoms' orbitals, made orthogonal by Löwdin's method, and our own script averages over energy, so counts and shares are approximate.", "A shell's centre is the mean energy of the middle 80% of its filled states, over all its element's atoms, and its marks are the means around their 10% and 90% points. Its count includes its share of the bonds, so a formally empty shell has one too.", "Energies are from the Fermi level, and states are counted down to −17 eV. A shell may have gaps between its marks, so its centre is a mean and needn't be a level. Weight in a distant band can pull a mark far out, and the centre too.", "Densities of states are of both spins, and are converged to about 5%, except beside narrow peaks and in dips. Those at the Fermi level are averaged over about 0.1 eV, so beside a steep edge they take in its tail.", "The rest of the states lies in shells that aren't named, such as most elements' outer s, or in no orbital, as between the atoms. Most metals' empty p shells aren't projected on, so their neighbours' counts and shares take in part of that weight.", "These states are calculated without spin–orbit coupling, which would split Sb 5p."], "caution": "The crystal's structure or ground state is in some doubt; see the notes after the results.", "values": {"filled_shells": {"Zr 4d": {"electrons_per_atom": 3.2, "centre_eV": -2.3, "lower_mark_eV": -5.9, "upper_mark_eV": -0.6}, "Nb 4d": {"electrons_per_atom": 4.5, "centre_eV": -2.24, "lower_mark_eV": -5.3, "upper_mark_eV": -0.8}, "Sb 5s": {"electrons_per_atom": 1.4, "centre_eV": -10.78, "lower_mark_eV": -11.4, "upper_mark_eV": -9.0}, "Sb 5p": {"electrons_per_atom": 3.5, "centre_eV": -4.23, "lower_mark_eV": -5.7, "upper_mark_eV": -2.4}}, "states_at_the_fermi_level_per_eV_per_atom": 0.45, "mean_states_per_eV_per_atom_in_ranges_from_the_fermi_level": {"−1.5 to 0 eV": 0.58, "−0.3 to 0 eV": 0.41, "0 to 0.3 eV": 0.47, "0 to 1.5 eV": 0.74}, "shares_at_the_fermi_level_percent": {"Zr 4d": 46, "Nb 4d": 42, "Sb 5p": 6, "Sb 5s": 1, "the rest": 5}, "states_at_the_fermi_level_per_eV_per_atom_of_its_element": {"Zr 4d": 0.63, "Nb 4d": 0.57, "Sb 5s": 0.009, "Sb 5p": 0.079}}, "structure": {"cell": {"a": 7.368, "b": 3.812, "c": 8.956}, "sites": [["Zr", "4c", 0.0578, 0.25, 0.1689], ["Nb", "4c", 0.1259, 0.25, 0.5611], ["Sb", "4c", 0.2422, 0.25, 0.8618]], "relaxed_in": "r²SCAN", "starting_structure": "a calculated one from the Open Quantum Materials Database"}, "ground_state": {"method": "r²SCAN", "program": "our DFT code", "energy_above_hull_meV_per_atom": 7, "magnetic_order": "none"}, "notes_on_the_results": {"notes": ["Within 1.5 eV of the Fermi level the density of states, per eV and atom and averaged over about 0.1 eV, is highest (1.58) at the lower end of that range. Within 1.5 eV of the Fermi level it is lowest (0.26) at −0.45 eV.", "The remaining notes are on the crystal's structure and ground state.", "The crystal lies 7 meV per atom above another structure of this formula, one from our own calculations in space group I4/mmm."]}, "run_times": {"this_property": ["Our DFT code, r²SCAN single point with density of states (12 atoms, 180 k-points, 1,224-point k-mesh for the density of states): 36 s on 16 vCPUs (AMD EPYC)."]}}